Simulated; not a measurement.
{"formula": "GeO2", "space_group": "P4_2/mnm", "property": "Seebeck coefficient against doping and temperature", "of": {"carriers": "holes"}, "method": {"name": "Boltzmann equation at a constant relaxation time, on HSE06's bands with spin–orbit coupling, as our own script fitted them to its levels and r²SCAN's", "program": "The DFT code and BoltzTraP2 26.3.1", "known_error": "In our only tests with gaps over 1 eV in r²SCAN, on three oxides and TiCoSb, whose gaps reach 2.2 eV, it fell short of all 14 measured coefficients, typically by a third."}, "notes": ["BoltzTraP2 interpolated the bands from 118 k-points that symmetry leaves distinct, and misses further points near the edges by about 1 meV.", "Each mass is that of one parabolic band with as many holes and the same conductivity or Seebeck coefficient.", "The values without an axis are for grains of all orientations side by side.", "While one sign of carrier conducts, the coefficient depends on how the relaxation time changes with energy, and not on its length. The second set of values has scattering in proportion to the density of states, which in doped crystals missed measurements by more, nearly always falling short, and sometimes had the wrong sign.", "Doping only moves the Fermi level in the static crystal's bands, which is crude at 10²¹ per cm³. Phonon drag and polarons are left out, and whether the crystal can be so doped or so heated isn't calculated.", "The remaining notes are on the crystal's structure and ground state.", "The gap in r²SCAN is typically 20 to 30% too narrow, by our tests."], "caution": "Some of these results are doubtful; see the notes after them.", "structure": {"cell": {"a": 4.411, "c": 2.87}, "sites": [["Ge", "2a", 0, 0, 0], ["O", "4f", 0.306, 0.306, 0]], "relaxed_in": "r²SCAN", "starting_structure": "a measured one from the Crystallography Open Database"}, "values": {"net_doping_per_cm3": [1e+18, 1e+19, 1e+20, 1e+21], "seebeck_coefficient_microvolt_per_K": {"300 K": [529, 333, 152, 45], "600 K": [624, 426, 235, 88], "900 K": [683, 486, 291, 127]}, "seebeck_coefficient_with_scattering_by_density_of_states_microvolt_per_K": {"300 K": [474, 280, 109, 18], "600 K": [566, 368, 180, 41], "900 K": [619, 421, 228, 66]}, "seebeck_coefficient_by_axis_microvolt_per_K": {"a": {"300 K": [529, 333, 152, 44], "600 K": [623, 425, 234, 84], "900 K": [680, 482, 288, 121]}, "c": {"300 K": [529, 332, 152, 48], "600 K": [626, 429, 238, 97], "900 K": [692, 495, 301, 143]}}, "conductivity_over_relaxation_time_1e18_per_ohm_m_s": {"300 K": [0.021, 0.21, 2.0, 17], "600 K": [0.019, 0.19, 1.9, 16], "900 K": [0.018, 0.18, 1.7, 15]}, "conductivity_over_relaxation_time_by_axis_1e18_per_ohm_m_s": {"a": {"300 K": [0.023, 0.23, 2.3, 19], "600 K": [0.022, 0.22, 2.1, 18], "900 K": [0.02, 0.2, 1.9, 17]}, "c": {"300 K": [0.016, 0.16, 1.5, 13], "600 K": [0.014, 0.14, 1.4, 13], "900 K": [0.014, 0.14, 1.4, 13]}}, "fermi_level_below_the_valence_band_top_eV": {"300 K": [-0.09, -0.03, 0.05, 0.24], "600 K": [-0.25, -0.13, 0.01, 0.23], "900 K": [-0.42, -0.24, -0.05, 0.2]}, "conductivity_mass_in_electron_masses": {"300 K": [1.4, 1.4, 1.4, 1.7], "600 K": [1.5, 1.5, 1.5, 1.7], "900 K": [1.6, 1.6, 1.6, 1.8]}, "seebeck_mass_in_electron_masses": {"300 K": [1.3, 1.3, 1.3, 1.5], "600 K": [1.4, 1.4, 1.4, 1.5], "900 K": [1.5, 1.5, 1.5, 1.6]}, "highest_power_factor_over_relaxation_time_1e10_W_per_m_K2_s": {"300 K": 4.7, "600 K": 13, "900 K": 25}, "doping_at_that_power_factor_per_cm3": {"300 K": 1e+20, "600 K": 4e+20, "900 K": 1e+21}, "seebeck_coefficient_at_that_power_factor_microvolt_per_K": {"300 K": 132, "600 K": 129, "900 K": 127}, "gap_of_these_bands_eV": 3.74}, "ground_state": {"method": "r²SCAN", "program": "dft", "energy_above_hull_meV_per_atom": 0, "magnetic_order": "none"}, "notes_on_the_results": {"notes": ["The bands are r²SCAN's, corrected by a fit to HSE06's own levels at 69 k-points. Near the edges the fit misses a point that is left out of it by about 1 meV, on average.", "The bands have a gap of 3.74 eV, against a gap of 2.52 eV in r²SCAN with spin–orbit coupling.", "Within 0.3 eV of their top, the valence bands have maxima at Γ (one valley).", "The highest power factor is sought among the dopings of 10¹⁷ to 10²¹ per cm³ that give the coefficient the carriers' own sign, and leave the Fermi level within 0.5 eV of the gap. At 900 K it is still rising at one of those limits."]}, "run_times": {"this_property": ["r²SCAN+SOC single point with band energies, 4 runs (6 atoms, 160 k-points): from 19 s (bands at 19 k-points) to 32 s (bands at 80 k-points) on 4 vCPUs, summing to 98 s.", "Gaussian-process model of a hybrid's correction to the bands, 3 runs: 1 to 2 s each on 4 vCPUs (AMD EPYC), summing to 4 s.", "HSE06+SOC single point with band energies, 2 runs (6 atoms, 108 k-points, light settings): 2.0 min (bands at 20 k-points) and 4.2 min (bands at 28 k-points) on 16 vCPUs (AMD EPYC).", "BoltzTraP2, band interpolation and Boltzmann transport (6 atoms, 4 bands, 118 irreducible k-points): 10 s on 4 vCPUs (AMD EPYC).", "BoltzTraP2, band interpolation and search for valleys (6 atoms, 4 bands, 118 irreducible k-points): 4 s on 4 vCPUs (AMD EPYC).", "Together these used 1.8 vCPU-hours."]}}